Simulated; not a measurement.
{"formula": "Na2TiSi4O11·2H2O", "space_group": "P42_12", "property": "phonon spectrum", "method": {"name": "harmonic phonons by finite displacements in r²SCAN", "program": "The DFT code for the forces and phonopy 4.13 for the interpolation, with our own scripts for the force constants and sums", "known_error": "In our tests of r²SCAN on insulators without moments, the highest optical frequency at Γ, without any longitudinal shift, was typically 1.3% from the measured one (91 crystals) and the entropy at 298 K 1.2% (62), with nine in ten within about 6 and 4%, but one soft polar mode was 30% too low."}, "notes": ["The force constants are from frozen waves at 6 distinct wavevectors, on a superlattice that is at least 14 Å across.", "The LO–TO splitting is from Born charges and ε∞ found by perturbation theory with r²SCAN.", "The optical frequencies at Γ are without the shift of the longitudinal modes.", "The sums over the modes are given whether or not the crystal survives to each temperature, and leave out anharmonicity and thermal expansion.", "An instability between the calculated wavevectors could be missed, as could a weak one to a uniform strain.", "The Debye temperature is that of a Debye spectrum with the same mean frequency, and can lie far from the usual one, which rests on the sound waves.", "The dispersion's lines are in the reciprocal axes of the conventional cell, and run from Γ up to the wave that doubles the primitive cell. A point with * is interpolated, which is least sure for the lowest branches, and can make a real mode imaginary. At ζ = 0 the longitudinal modes have their shift for that direction. Only the lowest and the highest modes are listed, and … stands for the rest.", "The remaining notes are on the crystal's structure and ground state.", "A real form can lie above another if it is made at high pressure or temperature. DFT can also misrank two forms, as r²SCAN puts rutile above anatase, and hcp Co above bcc.", "In a wide-gap oxide of Ti, V, Nb, Ta, Mo or W, the gap in r²SCAN is typically 0 to 15% below the measured edge of absorption, by our tests."], "structure": {"cell": {"a": 7.354, "c": 10.679}, "sites": [["Na", "4d", 0, 0, 0.1672], ["Ti", "2c", 0, 0.5, 0.218], ["H", "8g", 0.1284, 0.2791, 0.0128], ["Si", "8g", 0.1792, 0.7424, 0.6458], ["O", "2c", 0, 0.5, 0.0572], ["O", "4e", 0.1493, 0.1493, 0], ["O", "4f", 0.2868, 0.2868, 0.5], ["O", "8g", 0.0383, 0.2481, 0.675], ["O", "8g", 0.1131, 0.7311, 0.2619]], "relaxed_in": "r²SCAN", "starting_structure": "a measured one from the Crystallography Open Database"}, "values": {"has_imaginary_modes": false, "highest_frequency_cm-1": 3599, "optical_frequencies_at_gamma_cm-1": [44, 50, 54, 54, 64, 76, 76, 93, 93, 93, 100, 100, 114, 114, 118, 123, 127, 134, 134, 135, 148, 165, 179, 190, 190, 190, 196, 196, 196, 206, 206, 206, 214, 214, 214, 228, 228, 249, 252, 253, 253, 255, 264, 265, 266, 266, 270, 275, 287, 287, 297, 297, 322, 325, 325, 338, 345, 345, 346, 355, 355, 355, 356, 384, 384, 384, 392, 415, 415, 417, 418, 421, 421, 421, 433, 454, 456, 460, 484, 484, 537, 537, 554, 563, 588, 606, 608, 613, 613, 636, 636, 654, 654, 659, 660, 674, 674, 698, 704, 732, 732, 753, 762, 762, 781, 783, 793, 842, 869, 968, 983, 987, 987, 997, 997, 1043, 1045, 1070, 1070, 1072, 1104, 1126, 1128, 1130, 1130, 1153, 1179, 1179, 1235, 1599, 1604, 1604, 1633, 3466, 3466, 3473, 3500, 3526, 3526, 3530, 3589], "highest_longitudinal_frequency_at_gamma_cm-1": 3599, "frequencies_at_zone_boundary_cm-1": {"Z": [33, 33, 44, 51, 54, 57, 57, 68, 76, 76, 78, 78, 92, 104, 104, 112, 113, 113, 118, 132, 132, 139, 139, 153, 153, 177, 182, 191, 191, 199, 199, 204, 204, 212, 212, 213, 216, 217, 229, 229, 242, 251, 251, 255, 263, 264, 265, 268, 268, 274, 274, 291, 291, 295, 295, 323, 326, 326, 331, 331, 340, 345, 354, 355, 361, 361, 384, 387, 387, 396, 414, 414, 417, 418, 421, 421, 424, 432, 454, 457, 461, 481, 481, 549, 549, 563, 589, 591, 601, 604, 604, 618, 636, 636, 654, 654, 655, 665, 674, 674, 698, 720, 732, 732, 753, 763, 763, 781, 792, 792, 863, 902, 968, 983, 987, 987, 997, 997, 1044, 1045, 1070, 1070, 1072, 1114, 1128, 1128, 1130, 1130, 1153, 1179, 1179, 1295, 1599, 1604, 1604, 1633, 3466, 3466, 3473, 3500, 3526, 3526, 3529, 3599], "X": [37, 37, 52, 52, 67, 67, 85, 85, 98, 98, 104, 104, 107, 107, 121, 121, 128, 128, 132, 132, 137, 137, 149, 149, 160, 160, 182, 182, 188, 188, 196, 196, 201, 201, 208, 208, 217, 217, 230, 230, 240, 240, 249, 249, 256, 256, 263, 263, 271, 271, 278, 278, 287, 287, 290, 290, 316, 316, 329, 329, 352, 352, 367, 367, 376, 376, 387, 387, 392, 392, 400, 400, 412, 412, 427, 427, 451, 451, 468, 468, 505, 505, 513, 513, 535, 535, 594, 594, 600, 600, 616, 616, 623, 623, 653, 653, 656, 656, 683, 683, 717, 717, 726, 726, 748, 748, 772, 772, 777, 777, 849, 849, 974, 974, 992, 992, 1021, 1021, 1053, 1053, 1069, 1069, 1096, 1096, 1130, 1130, 1151, 1151, 1167, 1167, 1211, 1211, 1604, 1604, 1620, 1620, 3469, 3469, 3482, 3482, 3528, 3528, 3568, 3568], "R": [40, 40, 52, 52, 65, 65, 89, 89, 94, 94, 101, 101, 107, 107, 117, 117, 132, 132, 135, 135, 139, 139, 146, 146, 161, 161, 186, 186, 190, 190, 194, 194, 198, 198, 207, 207, 217, 217, 230, 230, 241, 241, 250, 250, 258, 258, 260, 260, 273, 273, 279, 279, 286, 286, 292, 292, 309, 309, 330, 330, 348, 348, 367, 367, 375, 375, 388, 388, 393, 393, 400, 400, 412, 412, 428, 428, 449, 449, 468, 468, 497, 497, 519, 519, 543, 543, 588, 588, 604, 604, 609, 609, 626, 626, 652, 652, 665, 665, 677, 677, 715, 715, 730, 730, 746, 746, 776, 776, 777, 777, 849, 849, 974, 974, 992, 992, 1021, 1021, 1053, 1053, 1069, 1069, 1095, 1095, 1129, 1129, 1145, 1145, 1167, 1167, 1219, 1219, 1604, 1604, 1620, 1620, 3469, 3469, 3482, 3482, 3528, 3528, 3567, 3567], "M": [42, 42, 51, 51, 89, 89, 94, 94, 97, 97, 97, 97, 109, 109, 119, 119, 129, 129, 139, 139, 149, 149, 158, 158, 167, 167, 179, 179, 180, 180, 200, 200, 203, 203, 209, 209, 226, 226, 231, 231, 236, 236, 244, 244, 251, 251, 255, 255, 268, 268, 281, 281, 285, 285, 285, 285, 308, 308, 322, 322, 335, 335, 374, 374, 383, 383, 384, 384, 393, 393, 398, 398, 417, 417, 437, 437, 443, 443, 469, 469, 509, 509, 538, 538, 547, 547, 569, 569, 610, 610, 619, 619, 630, 630, 644, 644, 649, 649, 685, 685, 724, 724, 725, 725, 748, 748, 758, 758, 765, 765, 844, 844, 983, 983, 996, 996, 1018, 1018, 1052, 1052, 1072, 1072, 1077, 1077, 1141, 1141, 1154, 1154, 1189, 1189, 1192, 1192, 1614, 1614, 1614, 1614, 3476, 3476, 3477, 3477, 3526, 3526, 3566, 3566], "A": [52, 52, 59, 59, 77, 77, 87, 87, 99, 99, 107, 107, 110, 110, 121, 121, 124, 124, 140, 140, 144, 144, 160, 160, 167, 167, 180, 180, 188, 188, 190, 190, 201, 201, 212, 212, 225, 225, 235, 235, 236, 236, 243, 243, 247, 247, 255, 255, 264, 264, 284, 284, 286, 286, 298, 298, 306, 306, 317, 317, 333, 333, 362, 362, 383, 383, 391, 391, 395, 395, 398, 398, 420, 420, 439, 439, 443, 443, 470, 470, 512, 512, 522, 522, 568, 568, 571, 571, 606, 606, 615, 615, 626, 626, 644, 644, 651, 651, 681, 681, 726, 726, 726, 726, 750, 750, 759, 759, 766, 766, 844, 844, 984, 984, 996, 996, 1018, 1018, 1052, 1052, 1072, 1072, 1076, 1076, 1139, 1139, 1153, 1153, 1190, 1190, 1195, 1195, 1614, 1614, 1614, 1614, 3476, 3476, 3477, 3477, 3526, 3526, 3566, 3566]}, "dispersion_cm-1": {"(ζ, 0, 0)": {"ζ = 0": [0, 0, 0, 44, 50, 55, 55, 64, 76, 78, 93, 93, 94, 100, 105, 114, 115, "…", 3499, 3526, 3530, 3541, 3589], "ζ = 1/4*": [24, 42, 42, 50, 52, 60, 64, 75, 86, 88, 93, 98, 101, 103, 105, 114, "…", 3493, 3527, 3529, 3550, 3583], "ζ = 1/2": [37, 37, 52, 52, 67, 67, 85, 85, 98, 98, 104, 104, 107, 107, 121, 121, 128, 128, 132, 132, 137, 137, 149, 149, 160, 160, 182, 182, 188, 188, "…", 1620, 1620, 3469, 3469, 3482, 3482, 3528, 3528, 3568, 3568]}, "(ζ, ζ, 0)": {"ζ = 0": [0, 0, 0, 44, 50, 55, 55, 64, 76, 78, 93, 93, 94, 100, 105, 114, 115, "…", 3499, 3526, 3530, 3541, 3589], "ζ = 1/4*": [36, 40, 41, 53, 61, 63, 67, 83, 93, 96, 99, 100, 104, 105, 109, "…", 3489, 3526, 3529, 3555, 3578], "ζ = 1/2": [42, 42, 51, 51, 89, 89, 94, 94, 97, 97, 97, 97, 109, 109, 119, 119, 129, 129, 139, 139, 149, 149, 158, 158, 167, 167, 179, 179, 180, 180, 200, 200, "…", 1614, 1614, 1614, 1614, 3476, 3476, 3477, 3477, 3526, 3526, 3566, 3566]}, "(0, 0, ζ)": {"ζ = 0": [0, 0, 0, 44, 50, 55, 55, 64, 76, 76, 93, 93, 93, 100, 100, 114, 114, 118, 124, 127, 134, 134, 135, "…", 3473, 3499, 3526, 3526, 3530, 3599], "ζ = 1/4*": [21, 23, 36, 45, 49, 53, 58, 65, 76, 77, 84, 87, 93, 100, 106, "…", 3499, 3526, 3526, 3530, 3599], "ζ = 1/2": [33, 33, 44, 51, 54, 57, 57, 68, 75, 75, 78, 78, 92, 104, 104, 112, 113, 113, 118, 132, 133, "…", 3473, 3500, 3526, 3526, 3529, 3599]}}, "density_of_states": {"bin_width_cm-1": 200, "percent_of_modes": [23, 26, 13, 15, 4, 10, 1, 0, 3, 0, 0, 0, 0, 0, 0, 0, 0, 6]}, "mean_frequency_cm-1": 671, "mean_frequency_by_element_cm-1": {"Na": 189, "Ti": 365, "H": 1679, "Si": 607, "O": 478}, "debye_temperature_of_the_mean_frequency_K": 1287, "widest_gap_cm-1": 1833, "branch_groups": [{"branches": 110, "range_cm-1": [0, 793], "kinetic_energy_percent": {"O": 55, "Si": 17, "H": 11, "Na": 11}}, {"branches": 2, "range_cm-1": [842, 902], "kinetic_energy_percent": {"O": 65, "Ti": 23}}, {"branches": 6, "range_cm-1": [968, 1026], "kinetic_energy_percent": {"O": 66, "Si": 34}}, {"branches": 2, "range_cm-1": [1043, 1053], "kinetic_energy_percent": {"O": 77, "Si": 23}}, {"branches": 12, "range_cm-1": [1068, 1295], "kinetic_energy_percent": {"O": 79, "Si": 21}}, {"branches": 4, "range_cm-1": [1599, 1633], "kinetic_energy_percent": {"H": 94}}, {"branches": 4, "range_cm-1": [3466, 3500], "kinetic_energy_percent": {"H": 96}}, {"branches": 4, "range_cm-1": [3526, 3599], "kinetic_energy_percent": {"H": 92}}], "zero_point_energy_meV_per_atom": 124.7, "vibrational_free_energy_meV_per_atom": {"50 K": 125, "100 K": 123, "200 K": 115, "298 K": 101, "600 K": 30, "1000 K": -113}, "vibrational_entropy_J_per_K_mol_atoms": {"50 K": 1.4, "100 K": 4.4, "200 K": 10.7, "298 K": 16.2, "600 K": 28.7, "1000 K": 39.6}, "isochoric_heat_capacity_J_per_K_mol_atoms": {"50 K": 2.6, "100 K": 6.4, "200 K": 11.9, "298 K": 15.3, "600 K": 20.2, "1000 K": 22.3}, "isochoric_specific_heat_at_298_K_J_per_g_K": 0.876, "mean_on_site_force_constant_N_per_m": {"Na": 56, "Ti": 521, "H": 267, "Si": 777, "O": 389}, "rms_displacement_along_one_axis_at_298_K_Å": {"Na": 0.13, "Ti": 0.082, "H": 0.207, "Si": 0.088, "O": 0.146}, "rms_displacement_along_one_axis_at_0_K_Å": {"Na": 0.068, "Ti": 0.04, "H": 0.148, "Si": 0.043, "O": 0.069}, "rms_displacement_by_axis_at_298_K_Å": {"Na": {"c": 0.124, "perpendicular to c": 0.133}, "Ti": {"c": 0.099, "perpendicular to c": 0.072}, "H": {"c": 0.204, "perpendicular to c": 0.208}, "Si": {"c": 0.106, "perpendicular to c": 0.077}, "O": {"c": 0.16, "perpendicular to c": 0.139}}}, "ground_state": {"method": "r²SCAN", "program": "dft", "energy_above_hull_meV_per_atom": 11, "magnetic_order": "none"}, "notes_on_the_results": {"notes": ["The zone's boundary is listed only where a wave doubles the cell. The softest mode there has 49% of its kinetic energy on O, 31% on Si and 12% on Ti, and moves the atoms mostly perpendicular to c. O moves furthest.", "The remaining notes are on the crystal's structure and ground state.", "The crystal lies 11 meV per atom above another structure of this formula, a measured one (COD 9001637) in space group P2_1/c."]}, "run_times": {"this_property": ["r²SCAN single point (48 atoms, 32 k-points): 39 s on 4 vCPUs (AMD EPYC).", "r²SCAN single point, 168 runs: from 12 s (48 atoms, 32 k-points) to 44 s (96 atoms, 16 k-points) on 16 vCPUs, summing to 79 min.", "r²SCAN DFPT permittivity and Born charges with their ground state (48 atoms, 3×3×3 k-mesh, further k-points of its own for the field's response): 23 s on 16 vCPUs (AMD EPYC).", "phonopy, phonon spectrum and thermal properties from given force constants (48 atoms): 9 s on 4 vCPUs (AMD EPYC).", "phonopy, phonon density of states from given force constants (48 atoms): 3 s on 4 vCPUs (AMD EPYC).", "phonopy, phonon dispersion from given force constants (48 atoms): 3 s on 4 vCPUs (AMD EPYC).", "Together these used 21 vCPU-hours."]}}